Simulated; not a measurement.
{"formula": "HfV2O7", "space_group": "Pa-3", "property": "band gap", "method": {"name": "HSE06, without phonons or spin–orbit coupling, but for the values that name the coupling", "program": "dft", "known_error": "In our tests on 35 oxides of early transition metals to which it gave over 4 eV, HSE06's gap was always wider than the measured one, mostly an edge of absorption, by 1.0 eV on average."}, "notes": ["HSE06's band edges were sought on its k-mesh, at points where the ground state's bands lie at or near their edges, and where its own levels pointed to a narrower gap. So a place that symmetry doesn't fix is usually taken from those bands, and is only rough.", "The change that spin–orbit coupling makes to the gap is from HSE06 made self-consistent with it.", "Coordinates of k are in the reciprocal axes of the conventional cell."], "values": {"band_gap_eV": 4.14, "gap_type": "indirect", "valence_top_at": "near k = (0.3, 0, 0)", "conduction_bottom_at": "Γ", "least_direct_gap_eV": 4.18, "least_direct_gap_at": "Γ", "band_gap_with_spin_orbit_eV": 4.14, "least_direct_gap_with_spin_orbit_eV": 4.17}, "structure": {"cell": {"a": 8.874}, "sites": [["Hf", "4a", 0, 0, 0], ["V", "8c", 0.3854, 0.3854, 0.3854], ["O", "4b", 0.5, 0.5, 0.5], ["O", "24d", 0.0634, 0.704, 0.4079]], "relaxed_in": "r²SCAN", "starting_structure": "a calculated one from the Materials Project"}, "ground_state": {"method": "r²SCAN", "program": "dft", "energy_above_hull_meV_per_atom": 0, "band_gap_eV": 3.05, "band_gap_with_spin_orbit_eV": 3.04, "magnetic_order": "none"}, "notes_on_the_results": {"notes": ["At their nearest, the two edges' k-points lie 0.21 Å⁻¹ apart."]}, "run_times": {"this_property": ["HSE06 single point with band energies (40 atoms, 3×3×3 k-mesh, bands at 1 k-point): 89 s on 32 vCPUs (AMD EPYC).", "HSE06 single point with band energies (40 atoms, 2×2×2 k-mesh, bands at 1 k-point): 6.0 min on 16 vCPUs (Intel Xeon).", "HSE06+SOC single point with band energies (40 atoms, 2×2×2 k-mesh, bands at 1 k-point): 17 min on 32 vCPUs (Intel Xeon).", "Together these used 12 vCPU-hours."]}}